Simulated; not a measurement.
{"formula": "Ca2Mg2Bi3", "space_group": "C2/m", "property": "band gap", "method": {"name": "HSE06, without phonons or spin–orbit coupling, but for the values that name the coupling", "program": "dft", "known_error": "In our tests on 56 compounds of Tl, Pb or Bi, HSE06 without spin–orbit coupling missed the measured gap by 0.5 eV on average, and was usually too wide."}, "notes": ["HSE06's band edges were sought on its k-mesh, at points where the ground state's bands lie at or near their edges, and where its own levels pointed to a narrower gap. So a place that symmetry doesn't fix is usually taken from those bands, and is only rough.", "The change that spin–orbit coupling makes to the gap is from HSE06 made self-consistent with it.", "The gap with the coupling is the one to compare with measurement.", "In our tests on 16 gaps under 4 eV, HSE06 with the coupling was 0.2 eV narrower than measured on average, and it can be 1 eV narrower in an ionic crystal.", "Coordinates of k are in the reciprocal axes of the conventional cell.", "The remaining notes are on the crystal's structure and ground state.", "The ground state's two gaps alone don't show whether spin–orbit coupling has inverted the bands."], "caution": "Some of these results are doubtful; see the notes after them.", "structure": {"cell": {"a": 16.977, "b": 4.728, "c": 12.895, "beta": 125.4}, "sites": [["Ca", "4i", 0.1077, 0, 0.4586], ["Ca", "4i", 0.2351, 0, 0.828], ["Mg", "4i", 0.0829, 0, 0.1588], ["Mg", "4i", 0.4508, 0, 0.1824], ["Bi", "4i", 0.132, 0, 0.9779], ["Bi", "4i", 0.3408, 0, 0.6773], ["Bi", "4i", 0.4033, 0, 0.3702]], "relaxed_in": "r²SCAN+rVV10", "starting_structure": "a calculated one from the Alexandria database"}, "values": {"band_gap_eV": 0.52, "gap_type": "indirect", "valence_top_at": "near k = (0.76, 0, −0.01)", "conduction_bottom_at": "near k = (0.25, 0, 0.14)", "least_direct_gap_eV": 0.61, "least_direct_gap_at": "near k = (0.34, 0, 0.1)", "band_gap_with_spin_orbit_eV": 0.13, "gap_type_with_spin_orbit": "direct, or nearly so", "least_direct_gap_with_spin_orbit_eV": 0.13}, "ground_state": {"method": "r²SCAN+rVV10", "program": "dft", "energy_above_hull_meV_per_atom": 25, "band_gap_eV": 0.39, "band_gap_with_spin_orbit_eV": 0.09, "magnetic_order": "none"}, "notes_on_the_results": {"notes": ["At their nearest, the two edges' k-points lie 0.19 Å⁻¹ apart.", "In so narrow a gap the coupling may have inverted the bands, which this calculation doesn't check."]}, "run_times": {"this_property": ["HSE06 single point with band energies (14 atoms, 54 k-points, bands at 8 k-points): 31 s on 32 vCPUs (AMD EPYC).", "HSE06 single point with band energies, 2 runs (14 atoms): 23 s (16 k-points, bands at 8 k-points) and 26 s (24 k-points, bands at 7 k-points) on 16 vCPUs (AMD EPYC).", "HSE06+SOC single point with band energies, 4 runs (14 atoms, 24 k-points): from 3.8 min (bands at 5 k-points) to 6.5 min (bands at 10 k-points) on 16 vCPUs (AMD EPYC), summing to 21 min.", "Together these used 6.1 vCPU-hours."]}}